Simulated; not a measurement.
{"formula": "Pd5Zn", "space_group": "C2/m", "property": "optical response and colour of a metal", "method": {"name": "r²SCAN", "program": "dft", "known_error": "In our tests on 21 metals, its reflectance near 633 nm missed the measured one by 4 percentage points in the median, but by 19 to 28 in copper, TiN and AuAl₂, and in an earlier test by 38 in VN."}, "notes": ["The spectrum is that of independent particles, without local fields or spin–orbit coupling. The free electrons' damping isn't calculated, but taken as 0.1 eV. The transitions between bands are smeared by 0.1 eV, and their lifetimes, which would smooth peaks and dips, are left out.", "A reflectance is a flat surface's at normal incidence, and the colour is that of its mirror reflection in daylight. They and ε are means over polarisations. The film is free-standing and has that mean ε, and the sunlight is AM1.5G. The sphere is far smaller than the wavelength, and a value for a range is a mean over photon energy.", "The lowest plasmon is taken as the first energy at which ε₁ rises through zero with an ε₂ under 2, or under 5 if that zero is sharp."], "structure": {"cell": {"a": 11.78, "b": 2.787, "c": 5.508, "beta": 103.73}, "sites": [["Pd", "2a", 0, 0, 0], ["Pd", "4i", 0.3367, 0, 0.6645], ["Pd", "4i", 0.3372, 0, 0.1741], ["Zn", "2c", 0, 0, 0.5]], "relaxed_in": "r²SCAN", "starting_structure": "a calculated one from the Open Quantum Materials Database"}, "values": {"unscreened_plasma_energy_of_free_electrons_eV": 5.3, "least_unscreened_plasma_energy_over_polarisations_eV": 4.28, "polarisation_of_plasmon_and_onset": "in the direction in which the crystal conducts best", "lowest_plasmon_eV": null, "interband_onset_eV": null, "reflectance_percent": {"450 nm": 60, "550 nm": 66, "633 nm": 69, "650 nm": 70}, "permittivity_at_633_nm": {"ε1": -13, "ε2": 18}, "interband_ε2": {"0.5 eV": 104, "0.75 eV": 63, "1 eV": 43, "1.25 eV": 32, "1.5 eV": 26, "2 eV": 17, "3 eV": 9.8, "5 eV": 5.4}, "plasmonic_quality_−ε1/ε2_at_633_nm": 0.73, "colour_CIELAB": {"L*": 85, "a*": 0, "b*": 5, "C*": 5}, "sunlight_absorbed_by_an_opaque_piece_percent": 29, "daylight_through_a_10_nm_film_percent": 25, "width_of_hyperbolic_range_eV": 0.0, "absorption_of_a_small_sphere_in_water_um2_per_um3": {"400 to 700 nm": 18, "700 to 1350 nm": 3.5}, "mean_interband_ε2_from_800_to_2500_nm": 49}, "ground_state": {"method": "r²SCAN", "program": "dft", "energy_above_hull_meV_per_atom": 17, "magnetic_order": "none"}, "notes_on_the_results": {"notes": ["The free electrons' plasma energy is 5.30 eV (6.0 along b, 5.5 nearly perpendicular to the ab plane and 4.3 at 4° from a). The plasmon is given for light polarised in the direction in which the crystal conducts best. That polarisation's ε₁ first rises through zero at 7.62 eV, but with an ε₂ of 2.5 that is too damped to count as a plasmon. With such a loss a zero counts only if its width is under a fifth of its energy, and this one's width is 5.60 eV. That polarisation has no plasmon up to 24 eV.", "For light polarised in the direction in which the crystal conducts best, the ε₂ of the transitions between bands is already over 1 at 0.3 eV, the lowest energy that is looked at, so no onset is given.", "At 633 nm, depending on the polarisation, the reflectance runs from 68 to 70%, a contrast of 2 points.", "The absorption of a small sphere of it in water has no strong, clear peak between 0.5 and 5 eV, but rises to 91 μm² per μm³ by 5 eV. The sphere's plasmon needs ε₁ near −3.5 and a small ε₂.", "From 7.48 eV to 7.61 eV, ε₁ is negative for one polarisation and positive for another. But to count as hyperbolic it has to be larger in size than ε₂ in both, and no such range is 0.05 eV wide. Within that stretch it comes nearest at 7.53 eV, where ε is −0.08 + 2.3i at 31° from c and 0.07 + 2.3i at 18° from a.", "The remaining notes are on the crystal's structure and ground state.", "Another structure of this formula, one from OQMD in space group Cmmm, lies 14 meV per atom below the crystal."]}, "run_times": {"this_property": ["r²SCAN single point with independent-particle optics (6 atoms, 756 k-points, 378-point k-mesh for the optics, 107 bands, k·p interpolation between the k-points): 3.1 min on 4 vCPUs (Intel Xeon)."]}}